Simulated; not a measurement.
{"formula": "Mg3GaSn2", "space_group": "Cmmm", "property": "orbital make-up of the electronic states", "method": {"name": "r²SCAN, with Löwdin's projections of the states", "program": "our DFT code", "known_error": "In our tests on 61 crystals, our DFT code and VASP agreed within 0.05 eV on a centre and 1 point on a share nine times in ten, but another choice of orbitals often changes a share by 10 to 60% of itself, and typically moves a centre by 0.1 eV, or by 0.3 for an early metal's d and 0.7 for a metal's p."}, "notes": ["Our DFT code projects the states on free atoms' orbitals, made orthogonal by Löwdin's method, and our own script averages over energy, so counts and shares are approximate.", "A shell's centre is the mean energy of the middle 80% of its filled states, over all its element's atoms, and its marks are the means around their 10% and 90% points. Its count includes its share of the bonds, so a formally empty shell has one too.", "Energies are from the Fermi level, and states are counted down to −17 eV. A shell may have gaps between its marks, so its centre is a mean and needn't be a level. Weight in a distant band can pull a mark far out, and the centre too.", "Densities of states are of both spins, and are converged to about 5%, except beside narrow peaks and in dips. Those at the Fermi level are averaged over about 0.1 eV, so beside a steep edge they take in its tail.", "The rest of the states lies in shells that aren't named, such as most elements' outer s, or in no orbital, as between the atoms. Most metals' empty p shells aren't projected on, so their neighbours' counts and shares take in part of that weight.", "These states are calculated without spin–orbit coupling, which would split Sn 5p.", "The remaining notes are on the crystal's structure and ground state.", "r²SCAN puts grey tin, the reference for Sn, about 0.1 eV per atom too far below white tin, the metal (against the real difference in Mehl et al., arXiv:2010.07168). So a metal's formation energy can be about 0.1 eV too high for each Sn atom, as our fit to measured intermetallics also finds, with a wide scatter. That changes its energy above the hull only where elemental Sn is a competing phase."], "values": {"filled_shells": {"Ga 4s": {"electrons_per_atom": 1.6, "centre_eV": -5.67, "lower_mark_eV": -9.2, "upper_mark_eV": -1.4}, "Ga 4p": {"electrons_per_atom": 2.6, "centre_eV": -3.24, "lower_mark_eV": -7.9, "upper_mark_eV": -0.6}, "Sn 5s": {"electrons_per_atom": 1.7, "centre_eV": -7.2, "lower_mark_eV": -9.6, "upper_mark_eV": -2.4}, "Sn 5p": {"electrons_per_atom": 3.4, "centre_eV": -2.94, "lower_mark_eV": -6.6, "upper_mark_eV": -0.6}}, "states_at_the_fermi_level_per_eV_per_atom": 0.33, "mean_states_per_eV_per_atom_in_ranges_from_the_fermi_level": {"−1.5 to 0 eV": 0.38, "−0.3 to 0 eV": 0.35, "0 to 0.3 eV": 0.35, "0 to 1.5 eV": 0.38}, "shares_at_the_fermi_level_percent": {"Sn 5p": 46, "Ga 4p": 19, "Sn 5s": 6, "Ga 4s": 4, "the rest": 24}, "states_at_the_fermi_level_per_eV_per_atom_of_its_element": {"Ga 4s": 0.088, "Ga 4p": 0.39, "Sn 5s": 0.059, "Sn 5p": 0.46}}, "structure": {"cell": {"a": 4.269, "b": 14.299, "c": 4.298}, "sites": [["Mg", "2a", 0, 0, 0], ["Mg", "4j", 0, 0.1645, 0.5], ["Ga", "2c", 0.5, 0, 0.5], ["Sn", "4i", 0, 0.3422, 0]], "relaxed_in": "r²SCAN", "starting_structure": "a calculated one from the Alexandria database"}, "ground_state": {"method": "r²SCAN", "program": "our DFT code", "energy_above_hull_meV_per_atom": 119, "magnetic_order": "none"}, "notes_on_the_results": {"notes": ["Within 1.5 eV of the Fermi level the density of states, per eV and atom and averaged over about 0.1 eV, is highest (0.43) at the upper end of that range. Within 1.5 eV of the Fermi level it is lowest (0.33) at the Fermi level.", "The remaining notes are on the crystal's structure and ground state.", "The crystal's relaxation began in space group C2/m with 6 atoms in the primitive cell, and ended within 0.03 Å of the higher symmetry of space group Cmmm."]}, "run_times": {"this_property": ["Our DFT code, r²SCAN single point with density of states (6 atoms, 648 k-points, 3,840-point k-mesh for the density of states): 38 s on 16 vCPUs (AMD EPYC)."]}}